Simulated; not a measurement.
{"formula": "Zn2GeO4", "space_group": "P4_122", "property": "electric field gradients and quadrupole couplings", "method": {"name": "r²SCAN", "program": "dft", "known_error": "In our tests on 74 crystals, 83 quadrupole couplings of various elements lay typically 10% from the measured ones, and within 25% four times in five, though small ones can be far off."}, "notes": ["The gradients are for atoms at rest. Vzz is the tensor's principal value of largest size. A coupling is the size of eQVzz/h, for the isotope's tabulated quadrupole moment Q (Stone, IAEA, INDC(NDS)-0833, 2021). A site's number counts its element's sites in the structure's order.", "The remaining notes are on the crystal's structure and ground state.", "The gap of an oxide of Zn, Cd, In or tetravalent Sn in r²SCAN is often half the real one."], "caution": "Some of these results are doubtful; see the notes after them.", "structure": {"cell": {"a": 5.935, "c": 8.256}, "sites": [["Zn", "4a", 0, 0.2427, 0], ["Zn", "4c", 0.2513, 0.2513, 0.375], ["Ge", "4b", 0.5, 0.2476, 0], ["O", "8d", 0.0326, 0.271, 0.7466], ["O", "8d", 0.2707, 0.4816, 0.9805]], "relaxed_in": "r²SCAN", "starting_structure": "a calculated one from the Open Quantum Materials Database"}, "values": {"sites": {"Zn1": {"Vzz_1e21_V_per_m2": -2.29, "asymmetry": 0.73, "Vzz_axis": "at 40° to its shortest bond (to O)", "isotope": "67Zn", "quadrupole_coupling_size_MHz": 6.76, "highest_NQR_line_MHz": 1.87}, "Zn2": {"Vzz_1e21_V_per_m2": 2.05, "asymmetry": 0.99, "isotope": "67Zn", "quadrupole_coupling_size_MHz": 6.04, "highest_NQR_line_MHz": 1.6}, "Ge": {"Vzz_1e21_V_per_m2": 1.26, "asymmetry": 0.52, "isotope": "73Ge", "quadrupole_coupling_size_MHz": 5.99, "highest_NQR_line_MHz": 0.975}, "O1": {"Vzz_1e21_V_per_m2": 6.28, "asymmetry": 0.52, "isotope": "17O", "quadrupole_coupling_size_MHz": 3.89, "highest_NQR_line_MHz": 1.11}, "O2": {"Vzz_1e21_V_per_m2": -5.82, "asymmetry": 0.32, "isotope": "17O", "quadrupole_coupling_size_MHz": 3.6, "highest_NQR_line_MHz": 1.06}}}, "ground_state": {"method": "r²SCAN", "program": "dft", "energy_above_hull_meV_per_atom": 0, "magnetic_order": "none"}, "notes_on_the_results": {"notes": ["Where the asymmetry is near 1, Vzz's sign and axis say little."]}, "run_times": {"this_property": ["r²SCAN single point with electric field gradients (28 atoms, 150 k-points): 28 s on 4 vCPUs (AMD EPYC)."]}}